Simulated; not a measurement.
{"formula": "Nb2MoRh9", "space_group": "P4/mmm", "property": "Bader charges", "method": {"name": "r²SCAN, with Bader's analysis of the density", "program": "our DFT code", "known_error": "In our tests on over 100 crystals, our DFT code's and VASP's mean charges of an element differed by 0.01 e in the median, and by about 0.3 e at most, in perchlorates, where our DFT code's match a calculation with all the electrons."}, "notes": ["Sites are numbered by element in the order of the structure's list, and are given only where an element's atoms differ by 0.05 e or more.", "A Bader charge is not an oxidation state: in a salt it's usually smaller, and in an alloy it also counts how the atoms share the space.", "Our own script averages the atoms' charges, and gives any maximum of the density on a bond between two like atoms of a non-metal or metalloid to those atoms.", "Electrons between the atoms, as in an electride, count as an atom's unless the density has a maximum there."], "structure": {"cell": {"a": 3.854, "c": 11.571}, "sites": [["Nb", "2g", 0, 0, 0.3342], ["Mo", "1a", 0, 0, 0], ["Rh", "1c", 0.5, 0.5, 0], ["Rh", "2e", 0, 0.5, 0.5], ["Rh", "2h", 0.5, 0.5, 0.3317], ["Rh", "4i", 0, 0.5, 0.1625]], "relaxed_in": "r²SCAN", "starting_structure": "a calculated one from the Alexandria database"}, "values": {"mean_charges_e": {"Nb": 1.5, "Mo": 1.04, "Rh": -0.45}, "charges_of_unlike_sites_e": {"Rh1": -0.33, "Rh2": -0.51, "Rh3": -0.51, "Rh4": -0.42}, "mean_basin_volumes_Å3": {"Nb": 12.0, "Mo": 12.5, "Rh": 15.0}}, "ground_state": {"method": "r²SCAN", "program": "our DFT code", "energy_above_hull_meV_per_atom": 21, "magnetic_order": "none"}, "run_times": {"this_property": ["Our DFT code, r²SCAN single point with Bader charges (12 atoms, 486 k-points): 62 s on 4 vCPUs (Intel Xeon)."]}}